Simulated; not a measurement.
{"formula": "LaAlSi2", "space_group": "P-3m1", "property": "surface energy and work function", "of": {"face": "(1 0 -1 1)", "termination": "Si, with Al at 0.32 Å beneath it as cut"}, "method": {"name": "r²SCAN on a slab", "program": "dft", "known_error": "In our r²SCAN tests, work functions were 0.2 eV too low on average and up to 0.7 (37 faces of 16 crystals), and five elements' mean surface energies within 21% of measurement; compounds' are untested."}, "notes": ["The surface stress is rough: in our test on one face of a metal, it went from 0.8 to 1.9 N/m with the mesh and the thickness.", "The cut breaks 11.9 La–Si (3.15 to 3.25 Å), 7.9 La–Al (3.64 Å), 4.0 Al–Si (2.51 Å) and 4.0 Si–Si (2.41 Å) bonds per nm², besides 2.0 Al–Al (3.04 Å) contacts, for the two new faces together.", "The slab is bare and stoichiometric. A learned potential (PET-OMat) chose its cut and starting positions, from which r²SCAN relaxed it. A reconstruction may have been missed, and no other thickness was tried."], "structure": {"cell": {"a": 4.173, "c": 11.535}, "sites": [["La", "2c", 0, 0, 0.1833], ["Al", "2d", "1/3", "2/3", 0.4196], ["Si", "2d", "1/3", "2/3", 0.0052], ["Si", "2d", "1/3", "2/3", 0.641]], "relaxed_in": "r²SCAN", "starting_structure": "a measured one from the Crystallography Open Database", "slab": {"atoms": 24, "thickness_A": 10.3, "surface_cell": {"a": 4.17, "b": 12.27, "gamma": 80.2}}}, "values": {"surface_energy_J_per_m2": 0.86, "work_function_eV": 3.63, "tensile_surface_stress_averaged_over_directions_N_per_m": -0.1, "outer_atoms_move_out_from_slab_middle_A": {"Si": -0.21}}, "ground_state": {"method": "r²SCAN", "program": "dft", "energy_above_hull_meV_per_atom": 0, "magnetic_order": "none"}, "run_times": {"this_property": ["The learned potential PET-OMat, first guess at the structure, which DFT may not use (8 atoms): 9 s on 4 vCPUs (AMD EPYC).", "The learned potential PET-OMat, screening and relaxations of candidate slabs, 3 runs (at most 112 atoms): from 22 s (1 face) to 2.4 min (12 faces) on 16 vCPUs (AMD EPYC), summing to 3.3 min.", "r²SCAN relaxation in a fixed cell, 2 runs (27 k-points, cell with vacuum): 24 s (32 atoms, 5 steps) and 30 s (24 atoms, 6 steps) on 16 vCPUs (AMD EPYC).", "r²SCAN relaxation in a fixed cell (8 atoms, 81 k-points, cell with vacuum, 4 steps): 14 s on 4 vCPUs (AMD EPYC).", "r²SCAN single point, 4 runs: from 25 s (8 atoms, 1,144 k-points) to 27 s (24 atoms, 65 k-points, cell with vacuum) on 16 vCPUs (AMD EPYC), summing to 1.7 min.", "r²SCAN single point, 2 runs (8 atoms): 11 s (169 k-points, cell with vacuum) and 15 s (1,014 k-points) on 4 vCPUs (AMD EPYC).", "Together these used 98 vCPU-minutes.", "These runs were for 3 cuts of its faces together."]}}